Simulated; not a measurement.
{"subject": "A step of wet etching: the Ge–O bond of GeCl₂(OH)–OGeH₃, attacked in water by water, with 3 further water molecules", "context": "The cluster is a free molecule that stands for one site of GeO₂, with no lattice to hold it. The etchant is met in rinses and every aqueous bath. Clusters and etchants are crossed systematically, so this needn't be a workable etch, and one step's rate isn't a film's etch rate.", "cluster_smiles": "[OH][Ge:1]([Cl])([Cl])[O:2][GeH3]", "etchant_smiles": "[OH2:3]", "numbered_atoms": "1 is the centre, 2 leaves it, and 3 or an atom like it attacks. Protons on N, O, S and halogens are free to move, so the names are of the starting forms.", "total_charge": 0, "method": {"search": "A learned potential (OrbMol-v2), with a correction for the solvent that we fitted to DFT, searched at random for the complexes, intermediates and saddles, with protons passing directly or by way of the other molecules. It kept only paths on which the named etchant breaks the named bond, though a water may bind the centre too, and which leave the cluster's other bonds whole. So an attack by another of the molecules, on another bond or on a capping group may be faster. Most of that search ran on a quicker network that we taught to copy the potential, which then refined the lowest. All structures are closed shells, so no path by way of radicals, or of the solid's own electrons and holes, was searched.", "structures_and_vibrations": "B3LYP-D4 in PySCF, in a C-PCM continuum of water with SMD's radii (but at least 2 Å for metals), then converged the lowest candidates, followed each saddle downhill to both its ends by relaxations in short steps, and gave the vibrations, by differences of its forces. Its basis is def2-SVP on H to F, and def2-TZVP on heavier atoms without the main groups' f functions, with diffuse functions on N, chalcogens and halogens. Every structure, vibration and energy here is from DFT or beyond. ", "energies": "Final energies are single points by PySCF, in the def2-TZVPD basis with density fitting, in SMD's continuum of water at 25 °C, with SMD18's radii for Br and I and at least 2 Å for each metal. Elements past Kr have def2's scalar-relativistic core potentials, and there is no other relativity, no spin–orbit coupling and no counterpoise correction. The second continuum is C-PCM, with 1.2 times the van der Waals radii (1.32 Å for H, and at least 2.4 Å for metals) and no surface tensions. The values in a vacuum are on the same structures. There most ions with two or more negative charges don't bind their last electrons, which only the basis holds in. CCSD(T) is a composite estimate of its basis limit in a vacuum, with ωB97M-V's solvation energy added: Hartree–Fock in quadruple zeta, MP2's correlation extrapolated from triple and quadruple zeta (both by PySCF), and Psi4's DLPNO-CCSD(T) less its local MP2 in triple zeta, with its normal cut-offs, but for a tight one on pairs and looser ones on triples. The bases are jun-cc-pV(n+d)Z for H, B to F and Al to Cl, cc-pwCVnZ for the d block, and aug-cc-pwCVnZ less its highest diffuse shell for the heavier p block, with core potentials from Cu on. The d block's outer cores and the heavier p block's d shells are correlated, and other cores are frozen. On 14 small reactions of ours, the local approximation was 0.014 eV (0.6% of their mean size) from canonical CCSD(T) on average, and at most 0.04 eV (3%), and bound every complex a little too weakly.", "charges_and_bond_orders": "Charges, Wiberg's bond orders (both in intrinsic atomic orbitals) and frontier levels are ωB97M-V's in SMD. Atoms are numbered by their lines in that point's own structure, and angles are in degrees.", "free_energies": "A free energy adds to each method's energy the zero-point and thermal terms of a rigid rotor and harmonic oscillator, with Grimme's free-rotor entropy for soft modes, at 1 mol/L. Each state is the lowest arrangement that was found for it, with no symmetry number or entropy of conformers, so values are for one bond. Changes of conformer and of hydrogen bonds, the moves of protons away from an intermediate's centre or within the reactants' and products' complexes, and a metal's uptake of water are all taken to be fast.", "barriers_and_rates": "The barrier is the largest rise in free energy along the path, from the separate reactants, their complex, or any intermediate that is reached before that rise's top. B3LYP-D4, with estimated thermal terms, judges which minima off the path are so reached. But where such a minimum seemed deep enough to raise the barrier, and its way in lay within about 30 kJ/mol of that top, ωB97M-V at 25 °C settles it for all methods. Every method's barrier is along the path that is lowest by ωB97M-V, which needn't be its own lowest. Rates are Eyring's, with no tunnelling or recrossing. The continuum is that of pure water at 25 °C at every temperature, which is a rough stand-in for a hot or concentrated bath, and its own entropy is counted in the energy. Bringing molecules together costs a gas's entropy here, so a barrier from the separate reactants probably grows too fast with temperature, by roughly 15 kJ/mol in 100 K, and these rates give no reliable activation energy."}, "known_errors": "These calculations missed their check against measurements, in every method. On 31 measured rates of molecules in water, ωB97M-V's barriers are 13 kJ/mol (17%) off on average, which is over a hundredfold in rate. It orders 49 of 53 clearly different pairs of molecules' rates rightly, but its differences are about as far off as the measured ones are large. Against 19 etch rates of Si, Ge and their compounds, each taken as one site's barrier, it's 27 kJ/mol (30%) off, and orders only 16 of 21 clear pairs rightly, so it doesn't predict selectivities. Its 22 activation energies are 30 kJ/mol (51%) too low on average. No molecule tested an oxidation, fluoride's attack on Si, or any bond of Si or Ge but Si–O, and nothing tested HfO₂, ZrO₂, a low-k film or any III–V compound but AlN. In our own tests, three new searches in place of the one, with an earlier and less thorough way of following them up, moved 102 barriers by 4 kJ/mol (6%) on average, 13 of them by over 10, and by at most 26. Converging and vibrating the structures again in a triple-zeta basis on every atom moved 21 smaller cases' barriers by 1.2 kJ/mol (1.4%) on average, and by at most 4. The forces leave out the grid's response. Adding it, on a finer grid, moved 34 structures' free energies by 0.3 kJ/mol on average (0.4% of a typical barrier), and by at most 3.", "separate_reactants": {"about": "The zero of every level is the cluster alone at 1 mol/L, and the etchant together with its waters at 13.8 mol/L, which is pure water's 55.3 shared among such clusters, each in the continuum.", "cluster": {"centre": "Ge2", "centre's_charge": 1.45, "centre's_neighbours": [{"atoms": "Ge2–O5", "group": "O(Ge), which leaves", "length_ang": 1.736, "bond_order": 0.85, "charge": -0.92, "hydrogen_bonds_accepted": 0}, {"atoms": "Ge2–O1", "group": "OH", "length_ang": 1.766, "bond_order": 0.8, "charge": -0.84, "hydrogen_bonds_accepted": 0, "angle_from_the_leaving_atom": 105}, {"atoms": "Ge2–Cl3", "group": "Cl", "length_ang": 2.168, "bond_order": 0.84, "charge": -0.33, "hydrogen_bonds_accepted": 0, "angle_from_the_leaving_atom": 112}, {"atoms": "Ge2–Cl4", "group": "Cl", "length_ang": 2.168, "bond_order": 0.84, "charge": -0.33, "hydrogen_bonds_accepted": 0, "angle_from_the_leaving_atom": 112}], "highest_filled_eV": -11.088, "lowest_empty_eV": 0.203, "imaginary_modes_counted_as_real_per_cm": ["27i"]}, "etchant_with_its_waters": {"molecules": "4 H₂O", "highest_filled_eV": -11.552}}, "mechanism": "associative: the centre takes a new group, and the bond breaks afterwards", "lowest_path_found": [{"point": "the reactants' complex", "molecules": "Ge₂H₄O₂Cl₂ + 4 H₂O", "free_energy_at_25_C_kJ_per_mol": {"ωB97M-V": 16.3, "PBE0-D3(BJ)": 11.6, "r²SCAN-D4": 11.1, "LC-ωPBE-D3(BJ)": 15.8, "ωB97M-V in C-PCM": 17.8}, "energy_without_thermal_terms_by_ωB97M-V_kJ_per_mol": -34.2, "centre": "Ge2", "centre's_charge": 1.43, "centre's_neighbours": [{"atoms": "Ge2–O5", "group": "O(Ge), which leaves", "length_ang": 1.75, "bond_order": 0.81, "charge": -0.9, "hydrogen_bonds_accepted": 1}, {"atoms": "Ge2–O1", "group": "OH", "length_ang": 1.756, "bond_order": 0.82, "charge": -0.84, "hydrogen_bonds_accepted": 1, "angle_from_the_leaving_atom": 112}, {"atoms": "Ge2–Cl3", "group": "Cl", "length_ang": 2.168, "bond_order": 0.85, "charge": -0.32, "hydrogen_bonds_accepted": 0, "angle_from_the_leaving_atom": 110}, {"atoms": "Ge2–Cl4", "group": "Cl", "length_ang": 2.159, "bond_order": 0.87, "charge": -0.32, "hydrogen_bonds_accepted": 0, "angle_from_the_leaving_atom": 111}]}, {"point": "saddle 1", "what": "Between the two ends of its descents, Ge2–O7 forms.", "unstable_mode_per_cm": "63i", "that_mode_mostly_changes": ["Ge2–O7"], "free_energy_at_25_C_kJ_per_mol": {"ωB97M-V": 27.5, "PBE0-D3(BJ)": 32.3, "r²SCAN-D4": 27.7, "LC-ωPBE-D3(BJ)": 32.4, "ωB97M-V in C-PCM": 28.7}, "energy_without_thermal_terms_by_ωB97M-V_kJ_per_mol": -28.5, "centre": "Ge2", "centre's_charge": 1.42, "centre's_neighbours": [{"atoms": "Ge2–O5", "group": "O(Ge), which leaves", "length_ang": 1.754, "bond_order": 0.8, "charge": -0.9, "hydrogen_bonds_accepted": 1}, {"atoms": "Ge2–O1", "group": "OH", "length_ang": 1.781, "bond_order": 0.77, "charge": -0.82, "hydrogen_bonds_accepted": 1, "angle_from_the_leaving_atom": 120}, {"atoms": "Ge2–Cl3", "group": "Cl", "length_ang": 2.197, "bond_order": 0.8, "charge": -0.37, "hydrogen_bonds_accepted": 0, "angle_from_the_leaving_atom": 101}, {"atoms": "Ge2–Cl4", "group": "Cl", "length_ang": 2.169, "bond_order": 0.85, "charge": -0.32, "hydrogen_bonds_accepted": 0, "angle_from_the_leaving_atom": 116}, {"atoms": "Ge2–O7", "group": "OH₂", "length_ang": 2.552, "bond_order": 0.14, "charge": -0.76, "hydrogen_bonds_accepted": 0, "angle_from_the_leaving_atom": 79}]}, {"point": "intermediate 1", "what": "an adduct", "molecules": "Ge₂H₆O₃Cl₂ + 3 H₂O", "free_energy_at_25_C_kJ_per_mol": {"ωB97M-V": 13.8, "PBE0-D3(BJ)": 15.9, "r²SCAN-D4": 8.2, "LC-ωPBE-D3(BJ)": 16.7, "ωB97M-V in C-PCM": 13.3}, "energy_without_thermal_terms_by_ωB97M-V_kJ_per_mol": -37.8, "centre": "Ge2", "centre's_charge": 1.44, "centre's_neighbours": [{"atoms": "Ge2–O5", "group": "O(Ge), which leaves", "length_ang": 1.778, "bond_order": 0.74, "charge": -0.91, "hydrogen_bonds_accepted": 1}, {"atoms": "Ge2–O1", "group": "OH₂", "length_ang": 2.002, "bond_order": 0.42, "charge": -0.7, "hydrogen_bonds_accepted": 0, "angle_from_the_leaving_atom": 89}, {"atoms": "Ge2–Cl3", "group": "Cl", "length_ang": 2.336, "bond_order": 0.62, "charge": -0.48, "hydrogen_bonds_accepted": 0, "angle_from_the_leaving_atom": 95}, {"atoms": "Ge2–Cl4", "group": "Cl", "length_ang": 2.2, "bond_order": 0.8, "charge": -0.36, "hydrogen_bonds_accepted": 0, "angle_from_the_leaving_atom": 116}, {"atoms": "Ge2–O9", "group": "OH", "length_ang": 1.79, "bond_order": 0.77, "charge": -0.85, "hydrogen_bonds_accepted": 0, "angle_from_the_leaving_atom": 121}]}, {"point": "saddle 2", "what": "Between the two ends of its descents, H17 moves from O1 to O8.", "unstable_mode_per_cm": "562i", "that_mode_mostly_changes": ["O1–H17", "O8–H17"], "free_energy_at_25_C_kJ_per_mol": {"ωB97M-V": 27.1, "PBE0-D3(BJ)": 22.8, "r²SCAN-D4": 12.6, "LC-ωPBE-D3(BJ)": 28.9, "ωB97M-V in C-PCM": 24.8}, "energy_without_thermal_terms_by_ωB97M-V_kJ_per_mol": -25.7, "centre": "Ge2", "centre's_charge": 1.45, "centre's_neighbours": [{"atoms": "Ge2–O5", "group": "O(Ge), which leaves", "length_ang": 1.782, "bond_order": 0.75, "charge": -0.91, "hydrogen_bonds_accepted": 1}, {"atoms": "Ge2–O1", "group": "OH", "length_ang": 1.934, "bond_order": 0.49, "charge": -0.75, "hydrogen_bonds_accepted": 1, "angle_from_the_leaving_atom": 92}, {"atoms": "Ge2–Cl3", "group": "Cl", "length_ang": 2.372, "bond_order": 0.58, "charge": -0.5, "hydrogen_bonds_accepted": 0, "angle_from_the_leaving_atom": 93}, {"atoms": "Ge2–Cl4", "group": "Cl", "length_ang": 2.21, "bond_order": 0.79, "charge": -0.37, "hydrogen_bonds_accepted": 0, "angle_from_the_leaving_atom": 116}, {"atoms": "Ge2–O9", "group": "OH", "length_ang": 1.804, "bond_order": 0.73, "charge": -0.82, "hydrogen_bonds_accepted": 1, "angle_from_the_leaving_atom": 122}], "other_changing_bonds": [{"atoms": "O1–H17", "length_ang": 1.21, "bond_order": 0.42}, {"atoms": "O8–H17", "length_ang": 1.209, "bond_order": 0.42}]}, {"point": "intermediate 2", "what": "an adduct", "molecules": "Ge₂H₅O₃Cl₂⁻ + H₃O⁺ + 2 H₂O", "free_energy_at_25_C_kJ_per_mol": {"ωB97M-V": 24.7, "PBE0-D3(BJ)": 22.8, "r²SCAN-D4": 14.2, "LC-ωPBE-D3(BJ)": 27.6, "ωB97M-V in C-PCM": 29.4}, "energy_without_thermal_terms_by_ωB97M-V_kJ_per_mol": -35.3, "centre": "Ge2", "centre's_charge": 1.5, "centre's_neighbours": [{"atoms": "Ge2–O5", "group": "O(Ge), which leaves", "length_ang": 1.795, "bond_order": 0.7, "charge": -0.9, "hydrogen_bonds_accepted": 1}, {"atoms": "Ge2–O1", "group": "OH", "length_ang": 1.795, "bond_order": 0.76, "charge": -0.85, "hydrogen_bonds_accepted": 0, "angle_from_the_leaving_atom": 119}, {"atoms": "Ge2–Cl3", "group": "Cl", "length_ang": 2.445, "bond_order": 0.49, "charge": -0.53, "hydrogen_bonds_accepted": 1, "angle_from_the_leaving_atom": 90}, {"atoms": "Ge2–Cl4", "group": "Cl", "length_ang": 2.307, "bond_order": 0.64, "charge": -0.49, "hydrogen_bonds_accepted": 0, "angle_from_the_leaving_atom": 93}, {"atoms": "Ge2–O7", "group": "OH", "length_ang": 1.808, "bond_order": 0.72, "charge": -0.82, "hydrogen_bonds_accepted": 1, "angle_from_the_leaving_atom": 117}]}, {"point": "saddle 3", "what": "Between the two ends of its descents, H18 moves from O8 to O5.", "unstable_mode_per_cm": "610i", "that_mode_mostly_changes": ["O8–H18", "O5–H18"], "free_energy_at_25_C_kJ_per_mol": {"ωB97M-V": 23.5, "PBE0-D3(BJ)": 19.6, "r²SCAN-D4": 9.9, "LC-ωPBE-D3(BJ)": 25.4, "ωB97M-V in C-PCM": 20.7}, "energy_without_thermal_terms_by_ωB97M-V_kJ_per_mol": -28.3, "note": "By ωB97M-V, with the thermal terms, it lies under a neighbouring minimum, and so is no barrier from that side.", "centre": "Ge2", "centre's_charge": 1.46, "centre's_neighbours": [{"atoms": "Ge2–O5", "group": "OH(Ge), which leaves", "length_ang": 1.891, "bond_order": 0.54, "charge": -0.84, "hydrogen_bonds_accepted": 0}, {"atoms": "Ge2–O1", "group": "OH", "length_ang": 1.803, "bond_order": 0.72, "charge": -0.82, "hydrogen_bonds_accepted": 1, "angle_from_the_leaving_atom": 89}, {"atoms": "Ge2–Cl3", "group": "Cl", "length_ang": 2.398, "bond_order": 0.57, "charge": -0.53, "hydrogen_bonds_accepted": 0, "angle_from_the_leaving_atom": 176}, {"atoms": "Ge2–Cl4", "group": "Cl", "length_ang": 2.205, "bond_order": 0.79, "charge": -0.35, "hydrogen_bonds_accepted": 0, "angle_from_the_leaving_atom": 93}, {"atoms": "Ge2–O10", "group": "OH", "length_ang": 1.806, "bond_order": 0.72, "charge": -0.82, "hydrogen_bonds_accepted": 1, "angle_from_the_leaving_atom": 90}], "other_changing_bonds": [{"atoms": "O5–H18", "length_ang": 1.202, "bond_order": 0.42}, {"atoms": "O8–H18", "length_ang": 1.218, "bond_order": 0.41}]}, {"point": "intermediate 3", "what": "an adduct", "molecules": "Ge₂H₆O₃Cl₂ + 3 H₂O", "free_energy_at_25_C_kJ_per_mol": {"ωB97M-V": 16.6, "PBE0-D3(BJ)": 19.1, "r²SCAN-D4": 12.4, "LC-ωPBE-D3(BJ)": 20.0, "ωB97M-V in C-PCM": 15.3}, "energy_without_thermal_terms_by_ωB97M-V_kJ_per_mol": -38.4, "centre": "Ge2", "centre's_charge": 1.45, "centre's_neighbours": [{"atoms": "Ge2–O5", "group": "OH(Ge), which leaves", "length_ang": 1.947, "bond_order": 0.46, "charge": -0.78, "hydrogen_bonds_accepted": 0}, {"atoms": "Ge2–O1", "group": "OH", "length_ang": 1.79, "bond_order": 0.75, "charge": -0.85, "hydrogen_bonds_accepted": 0, "angle_from_the_leaving_atom": 85}, {"atoms": "Ge2–Cl3", "group": "Cl", "length_ang": 2.197, "bond_order": 0.8, "charge": -0.36, "hydrogen_bonds_accepted": 0, "angle_from_the_leaving_atom": 90}, {"atoms": "Ge2–Cl4", "group": "Cl", "length_ang": 2.34, "bond_order": 0.62, "charge": -0.49, "hydrogen_bonds_accepted": 0, "angle_from_the_leaving_atom": 176}, {"atoms": "Ge2–O9", "group": "OH", "length_ang": 1.801, "bond_order": 0.72, "charge": -0.82, "hydrogen_bonds_accepted": 1, "angle_from_the_leaving_atom": 87}]}, {"point": "saddle 4", "what": "Between the two ends of its descents, Ge2–O5 breaks.", "unstable_mode_per_cm": "102i", "that_mode_mostly_changes": ["Ge2–O5"], "free_energy_at_25_C_kJ_per_mol": {"ωB97M-V": 29.4, "PBE0-D3(BJ)": 31.3, "r²SCAN-D4": 27.3, "LC-ωPBE-D3(BJ)": 33.6, "ωB97M-V in C-PCM": 24.7}, "energy_without_thermal_terms_by_ωB97M-V_kJ_per_mol": -21.6, "centre": "Ge2", "centre's_charge": 1.43, "centre's_neighbours": [{"atoms": "Ge2–O5", "group": "OH(Ge), which leaves", "length_ang": 2.438, "bond_order": 0.18, "charge": -0.83, "hydrogen_bonds_accepted": 0}, {"atoms": "Ge2–O1", "group": "OH", "length_ang": 1.763, "bond_order": 0.82, "charge": -0.86, "hydrogen_bonds_accepted": 0, "angle_from_the_leaving_atom": 85}, {"atoms": "Ge2–Cl3", "group": "Cl", "length_ang": 2.177, "bond_order": 0.83, "charge": -0.32, "hydrogen_bonds_accepted": 0, "angle_from_the_leaving_atom": 84}, {"atoms": "Ge2–Cl4", "group": "Cl", "length_ang": 2.208, "bond_order": 0.79, "charge": -0.39, "hydrogen_bonds_accepted": 0, "angle_from_the_leaving_atom": 173}, {"atoms": "Ge2–O9", "group": "OH", "length_ang": 1.787, "bond_order": 0.75, "charge": -0.82, "hydrogen_bonds_accepted": 1, "angle_from_the_leaving_atom": 76}], "other_imaginary_modes_counted_as_real_per_cm": ["3i"]}, {"point": "the products' complex", "molecules": "GeH₂O₂Cl₂ + GeH₄O + 3 H₂O", "free_energy_at_25_C_kJ_per_mol": {"ωB97M-V": 17.9, "PBE0-D3(BJ)": 12.5, "r²SCAN-D4": 10.1, "LC-ωPBE-D3(BJ)": 17.4, "ωB97M-V in C-PCM": 17.9}, "energy_without_thermal_terms_by_ωB97M-V_kJ_per_mol": -32.5, "centre": "Ge2", "centre's_charge": 1.44, "centre's_neighbours": [{"atoms": "Ge2–O5", "group": "OH(Ge), which leaves", "length_ang": 3.66, "bond_order": 0, "charge": -0.84, "hydrogen_bonds_accepted": 1}, {"atoms": "Ge2–O1", "group": "OH", "length_ang": 1.753, "bond_order": 0.83, "charge": -0.87, "hydrogen_bonds_accepted": 0}, {"atoms": "Ge2–Cl3", "group": "Cl", "length_ang": 2.166, "bond_order": 0.86, "charge": -0.33, "hydrogen_bonds_accepted": 0}, {"atoms": "Ge2–Cl4", "group": "Cl", "length_ang": 2.163, "bond_order": 0.86, "charge": -0.33, "hydrogen_bonds_accepted": 0}, {"atoms": "Ge2–O9", "group": "OH", "length_ang": 1.76, "bond_order": 0.81, "charge": -0.85, "hydrogen_bonds_accepted": 1}]}], "barrier": {"at_25_C_kJ_per_mol": {"ωB97M-V": 29.4, "PBE0-D3(BJ)": 32.3, "r²SCAN-D4": 27.7, "LC-ωPBE-D3(BJ)": 33.6, "ωB97M-V in C-PCM": 29.4}, "range_over_the_methods_kJ_per_mol": 5.9, "that_range_as_percent_of_ωB97M-V's_barrier": 20, "by_ωB97M-V_it_runs": "from the separate reactants to saddle 4", "its_parts_by_ωB97M-V_kJ_per_mol": {"energy_in_a_vacuum": -27.4, "the_continuum": 5.8, "zero_point_energy": 6.4, "thermal_enthalpy": -0.9, "minus_T_times_entropy": 45.5}, "the_same_rise_by_the_structures'_B3LYP-D4_kJ_per_mol": 32.5}, "rates": [{"celsius": 25, "barrier_by_ωB97M-V_kJ_per_mol": 29.4, "log10_of_the_rate_per_second_in_pure_water": {"ωB97M-V": 7.6, "PBE0-D3(BJ)": 7.1, "r²SCAN-D4": 7.9, "LC-ωPBE-D3(BJ)": 6.9, "ωB97M-V in C-PCM": 7.6}}, {"celsius": 80, "barrier_by_ωB97M-V_kJ_per_mol": 38.3, "log10_of_the_rate_per_second_in_pure_water": {"ωB97M-V": 7.2, "PBE0-D3(BJ)": 6.7, "r²SCAN-D4": 7.4, "LC-ωPBE-D3(BJ)": 6.6, "ωB97M-V in C-PCM": 7.1}}, {"celsius": 160, "barrier_by_ωB97M-V_kJ_per_mol": 52.3, "log10_of_the_rate_per_second_in_pure_water": {"ωB97M-V": 6.7, "PBE0-D3(BJ)": 6.3, "r²SCAN-D4": 6.9, "LC-ωPBE-D3(BJ)": 6.3, "ωB97M-V in C-PCM": 6.5}}], "net_reaction": {"about": "That bond's reaction with the neutral reagent, between separate molecules in the continuum with no explicit water, each at 1 mol/L but for water, which is pure. Against eight measured equilibria, ωB97M-V's net reactions are 28 kJ/mol (109%) too favourable for the four in which HF replaces a borate's OH, and 6 (47%) off on average for the rest.", "smiles": "O + [OH][Ge]([Cl])([Cl])[O][GeH3] >> [OH][GeH3] + [OH][Ge]([OH])([Cl])[Cl]", "free_energy_at_25_C_kJ_per_mol": {"ωB97M-V": -0.3, "PBE0-D3(BJ)": -1.0, "r²SCAN-D4": -2.5, "LC-ωPBE-D3(BJ)": 1.0, "CCSD(T)": 1.7, "ωB97M-V in C-PCM": 0.9}, "energy_without_thermal_terms_by_ωB97M-V_kJ_per_mol": 15.6}, "other_saddles_or_held_points": {"about": "These are the structures' own B3LYP-D4 energies, with no thermal terms, above the reactants' complex. None is on the paths above.", "list": [{"between": ["intermediate 3", "an adduct"], "is_a_saddle": true, "energy_kJ_per_mol": 39.9, "changing_bonds_ang": ["Ge–O 2.67"]}, {"between": ["the products' complex", "an adduct"], "is_a_saddle": true, "energy_kJ_per_mol": 50.7, "changing_bonds_ang": ["Ge–O 2.40"]}]}, "starts_in_the_search": 10749, "series": ["Ge–OGeH₃, with OH or Cl on the centre, in which what changes is the number of Cl groups on the centre", "GeCl₂(OH)–OGeH₃ with each etchant"], "structures_ang": {"the separate cluster": ["O 2.680 0.138 0.016", "Ge 1.029 0.119 -0.609", "Cl 0.608 1.936 -1.713", "Cl 0.748 -1.526 -1.992", "O 0.010 -0.037 0.787", "Ge -1.814 -0.193 1.002", "H 3.353 0.245 -0.679", "H -2.238 -1.447 0.227", "H -1.949 -0.330 2.520", "H -2.428 1.096 0.440"], "the reactants' complex": ["O 1.809 0.439 -0.763", "Ge 0.412 0.690 -1.797", "Cl 0.313 2.743 -2.488", "Cl 0.722 -0.568 -3.524", "O -1.076 0.265 -0.981", "Ge -2.851 0.587 -1.386", "O -0.633 -1.748 0.939", "O 2.006 -2.208 0.152", "O 1.631 1.612 1.563", "O -0.120 0.053 2.917", "H 1.730 0.923 0.127", "H -3.572 -0.206 -0.294", "H -3.045 2.104 -1.283", "H -3.077 0.044 -2.803", "H 0.274 -2.034 0.680", "H -0.869 -1.088 0.253", "H 2.043 -1.306 -0.237", "H 2.119 -2.809 -0.600", "H 0.988 1.076 2.101", "H 1.235 2.495 1.496", "H -0.319 -0.660 2.255", "H 0.281 -0.403 3.672"], "saddle 1": ["O 2.110 0.385 -0.880", "Ge 0.630 1.348 -1.111", "Cl 0.548 1.221 -3.303", "Cl 0.853 3.477 -0.768", "O -0.929 0.668 -0.684", "Ge -2.181 1.139 0.587", "O 0.804 1.301 1.435", "O -1.275 -1.963 -1.496", "O 1.241 -2.345 -0.392", "O 0.714 -1.324 2.112", "H 2.408 0.454 0.044", "H -1.965 0.199 1.777", "H -3.498 0.868 -0.151", "H -1.970 2.619 0.918", "H 1.553 1.737 1.869", "H 0.804 0.359 1.754", "H -1.219 -1.003 -1.289", "H -1.310 -2.010 -2.463", "H 1.663 -1.518 -0.696", "H -0.209 -1.524 2.331", "H 0.357 -2.324 -0.830", "H 0.871 -1.762 1.237"], "intermediate 1": ["O 1.074 0.349 1.356", "Ge 1.439 -0.313 -0.498", "Cl 1.974 -1.213 -2.587", "Cl 2.876 1.340 -0.704", "O -0.248 0.053 -0.929", "Ge -0.916 0.776 -2.477", "O -2.104 -1.358 0.529", "O -0.505 -1.228 2.712", "O 1.878 -1.831 0.343", "O -0.252 2.634 1.213", "H 0.591 1.230 1.340", "H 0.166 1.690 -3.063", "H -2.145 1.547 -1.977", "H -1.286 -0.389 -3.404", "H -1.457 -0.873 -0.038", "H -2.200 -2.228 0.112", "H 0.499 -0.283 1.904", "H -1.152 -1.405 1.980", "H 2.173 -2.497 -0.300", "H -0.089 -2.083 2.902", "H 0.316 3.419 1.266", "H -0.632 2.664 0.320"], "saddle 2": ["O 1.017 0.909 1.269", "Ge 1.378 0.395 -0.560", "Cl 1.960 -0.433 -2.706", "Cl 2.942 1.952 -0.678", "O -0.258 0.875 -1.076", "Ge -0.837 1.512 -2.699", "O -2.357 -0.148 0.373", "O -0.723 -0.292 2.444", "O 1.727 -1.238 0.124", "O 0.569 -2.598 2.224", "H 0.839 1.859 1.359", "H 0.265 2.412 -3.271", "H -2.095 2.295 -2.298", "H -1.161 0.308 -3.592", "H -3.036 0.543 0.427", "H -1.633 0.242 -0.178", "H 0.147 0.322 1.872", "H -1.463 -0.293 1.766", "H 2.007 -1.839 -0.585", "H -0.366 -1.228 2.466", "H 0.058 -3.346 1.879", "H 1.020 -2.206 1.439"], "intermediate 2": ["O -0.529 -3.141 -0.866", "Ge -0.688 -1.425 -0.364", "Cl 1.188 -1.860 1.142", "Cl -2.547 -1.064 -1.682", "O 0.277 -0.166 -1.204", "Ge 1.921 -0.394 -2.009", "O -1.634 -0.915 1.089", "O 0.088 2.061 0.081", "O 1.708 1.244 1.904", "O -2.229 1.760 1.107", "H -1.209 -3.343 -1.530", "H 2.953 0.217 -1.054", "H 1.782 0.398 -3.316", "H 2.110 -1.897 -2.231", "H -2.180 0.772 1.118", "H -1.086 -1.024 1.885", "H -0.865 2.036 0.476", "H 0.146 1.232 -0.515", "H 1.608 0.274 1.786", "H 1.425 1.420 2.816", "H 0.726 1.837 0.852", "H -2.965 1.980 0.514"], "saddle 3": ["O -0.377 2.114 0.355", "Ge 0.536 1.263 -0.946", "Cl -0.345 2.841 -2.522", "Cl 2.595 1.945 -1.345", "O 1.112 -0.010 0.328", "Ge 2.654 -1.035 0.312", "O -1.958 0.987 2.301", "O -0.677 -1.178 1.465", "O -1.764 -1.969 -0.822", "O -0.127 -0.068 -1.971", "H -0.821 2.895 -0.017", "H 2.246 -2.253 1.147", "H 3.745 -0.187 0.973", "H 2.948 -1.375 -1.152", "H -1.177 -1.575 0.694", "H -2.889 1.055 2.037", "H -1.264 -0.463 1.847", "H 0.226 -0.576 0.912", "H -1.493 -2.851 -1.117", "H -1.185 -1.339 -1.315", "H -0.532 0.299 -2.775", "H -1.455 1.480 1.610"], "intermediate 3": ["O -2.281 1.187 1.469", "Ge -1.660 -0.476 1.238", "Cl -2.916 -1.958 0.210", "Cl -2.369 -1.135 3.369", "O -1.021 0.181 -0.479", "Ge -0.686 1.947 -0.992", "O 2.250 0.474 0.835", "O 2.682 -0.516 -1.669", "O 0.034 -0.982 1.581", "O 0.199 -1.500 -1.982", "H -2.689 1.292 2.343", "H 0.082 2.587 0.164", "H 0.153 1.748 -2.258", "H -2.063 2.558 -1.249", "H 1.986 1.406 0.784", "H 2.589 -0.142 -0.755", "H 1.154 -1.228 -1.902", "H 3.409 -1.154 -1.612", "H 0.108 -1.384 2.462", "H 1.435 -0.002 1.118", "H 0.151 -2.393 -1.607", "H -0.547 -0.513 -1.067"], "saddle 4": ["O 0.429 2.043 -0.026", "Ge 0.105 1.252 -1.568", "Cl -1.706 1.896 -2.589", "Cl 1.627 2.277 -2.796", "O -1.432 -0.131 -0.276", "Ge -3.229 -0.482 -0.432", "O 2.133 -0.996 2.186", "O 2.974 -1.014 -0.423", "O 0.641 -0.421 -1.894", "O -0.162 0.385 2.040", "H 0.176 1.508 0.771", "H -3.380 -1.012 -1.860", "H -3.539 -1.536 0.641", "H -3.988 0.832 -0.199", "H 2.455 -1.021 1.249", "H 2.031 -1.925 2.443", "H 3.602 -0.295 -0.594", "H 2.195 -0.804 -0.984", "H 0.002 -1.006 -1.443", "H 0.666 -0.151 2.183", "H -0.468 0.683 2.909", "H -1.133 -0.081 0.663"], "the products' complex": ["O 0.470 1.180 -1.993", "Ge 1.719 -0.017 -1.705", "Cl 3.625 0.897 -1.232", "Cl 1.967 -1.052 -3.588", "O -1.131 -1.443 0.096", "Ge -2.353 -1.060 -1.214", "O -0.771 0.405 2.082", "O 1.848 -0.303 2.212", "O 1.399 -1.160 -0.406", "O -0.512 2.343 0.170", "H 0.124 1.607 -1.149", "H -2.663 0.441 -1.142", "H -1.647 -1.469 -2.512", "H -3.594 -1.922 -0.930", "H -1.231 0.528 2.926", "H 0.163 0.151 2.300", "H 2.084 -1.059 2.771", "H 1.820 -0.660 1.295", "H 0.400 -1.304 -0.265", "H -0.627 1.695 0.908", "H 0.091 3.018 0.515", "H -1.181 -0.818 0.859"]}, "run_times": ["search by a learned potential (OrbMol-v2) plus a model of solvation, 2 runs (12 to 22 atoms): 287 to 984 s each on 16 vCPUs (AMD EPYC).", "convergence of saddles, with the descents to their ends, by B3LYP-D4 in C-PCM water, in PySCF, 7 runs (22 atoms): 446 to 1,291 s each on 8 vCPUs (AMD EPYC, Intel Xeon).", "relaxation of the lowest candidates by B3LYP-D4 in C-PCM water, in PySCF, 5 runs (22 atoms): 391 to 526 s each on 8 vCPUs (AMD EPYC, Intel Xeon).", "vibrations by B3LYP-D4 in C-PCM water, in PySCF, 10 runs (10 to 22 atoms): 121 to 965 s each on 16 vCPUs (AMD EPYC, Intel Xeon).", "def2-TZVPD single points in PySCF, in four functionals in SMD water, and in ωB97M-V also in C-PCM and a vacuum, 17 runs (3 to 22 atoms): 18 to 1,137 s each on 4 vCPUs (AMD EPYC, Intel Xeon).", "search by a learned potential (OrbMol-v2) plus a model of solvation, 4 runs (3 to 10 atoms): 10 to 208 s each on 4 vCPUs (AMD EPYC).", "relaxation of the lowest candidates by B3LYP-D4 in C-PCM water, in PySCF, 5 runs (3 to 12 atoms): 17 to 227 s each on 4 vCPUs (AMD EPYC).", "vibrations by B3LYP-D4 in C-PCM water, in PySCF, 4 runs (3 to 12 atoms): 7 to 235 s each on 4 vCPUs (AMD EPYC, Intel Xeon)."]}